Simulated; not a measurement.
{"formula": "Ag2BiF6", "space_group": "C2/m", "property": "band gap", "method": {"name": "HSE06, without phonons or spin–orbit coupling, but for the values that name the coupling", "program": "dft", "known_error": "We have no test on such magnets, and in our tests on 44 magnetic insulators of 3d metals HSE06 missed the measured gap by 0.7 eV on average."}, "notes": ["That is with the moments along c, and is only an estimate, since a magnet's band edges may be other states in the two methods.", "Coordinates of k are in the reciprocal axes of the conventional cell.", "The remaining notes are on the crystal's structure and ground state.", "r²SCAN can choose the wrong magnetic order, or give one to a crystal that really has none."], "caution": "The crystal's structure or ground state is in some doubt; see the notes after the results.", "values": {"band_gap_eV": 0.81, "gap_type": "direct", "valence_top_at": "zone-boundary point k = (0.5, 0.5, −0.5)", "conduction_bottom_at": "zone-boundary point k = (0.5, 0.5, −0.5)", "least_direct_gap_eV": 0.81, "band_gap_with_spin_orbit_eV": 0.8, "sizes_of_the_largest_moments_within_atomic_spheres_μB": {"Ag": 0.33, "F": 0.11}}, "structure": {"cell": {"a": 12.197, "b": 4.108, "c": 7.295, "beta": 125.22}, "sites": [["Ag", "4i", 0.1752, 0, 0.6228], ["Bi", "2a", 0, 0, 0], ["F", "4i", 0.0265, 0, 0.7049], ["F", "4i", 0.2109, 0, 0.3397], ["F", "4i", 0.3804, 0, 0.9551]], "relaxed_in": "r²SCAN", "starting_structure": "a calculated one from the Alexandria database"}, "ground_state": {"method": "r²SCAN", "program": "dft", "energy_above_hull_meV_per_atom": 70, "band_gap_eV": 0.35, "band_gap_with_spin_orbit_eV": 0.34, "magnetic_order": "ferromagnetic", "kind_of_order_is_decided_in_this_method": false}, "notes_on_the_results": {"notes": ["Both edges belong to the minority spin.", "The conduction bands are as low at the zone-boundary point k = (0, 0, 0.5), to within 0.01 eV.", "The gap with spin–orbit coupling is HSE06's, less the 0.01 eV that the coupling takes from the gap in r²SCAN on this structure.", "The coupling changes the ground state's gap by at most a third, and on average narrows its direct gaps by under a third of the least one, so the bands are taken not to be inverted by it.", "The remaining notes are on the crystal's structure and ground state.", "The magnetic order is undecided, since the lowest states are too close to rank with confidence.", "The gap depends on the order: in r²SCAN and on the same k-points, another state, with opposed spins and no net moment, has a gap that is 0.11 eV wider."]}, "run_times": {"this_property": ["HSE06 single point with band energies, 2 runs (9 atoms, 45 k-points, bands at 7 k-points, spin-polarised): 20 to 23 s each on 16 vCPUs (AMD EPYC).", "PBEsol+U single point, 2 runs (9 atoms, 24 k-points, spin-polarised): 4 to 6 s each on 4 vCPUs (Intel Xeon).", "PBEsol+U search for the lowest filling of the orbitals (9 atoms, 24 k-points, spin-polarised, light settings): 43 s on 4 vCPUs (Intel Xeon).", "Together these used 15 vCPU-minutes."]}}